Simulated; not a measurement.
{"formula": "SrCa2CoF8", "space_group": "P2/m", "property": "relaxed structure and formation energy", "method": {"name": "r²SCAN+U (U = 2.3 eV on Co)", "program": "dft", "known_error": "On oxides and halides with a U in our tests, it missed measured formation enthalpies by 0.03 eV per atom and volumes by 1% on average. Its competing phases and elements may have used one too. Put on one zero, their energies agreed within 0.13 meV per atom in nine of ten, but about one magnetic run in fifty ended in another state."}, "notes": ["A learned potential took the relaxation's first steps, and DFT finished it. No distortion of lower symmetry was looked for, except any that an order of spins or orbitals brings, so the crystal may be unstable against one.", "The hull is built from a list of measured and predicted phases of these elements, in the same method. Most of those were relaxed by a learned potential and then loosely by DFT, which in a few left the potential's cell as it was.", "The energies of the metals with a U, and of O₂, F₂ and Cl₂, each have a shift that is fitted to measured formation enthalpies.", "In our tests on fluorides of Cr and Co, the method favoured the metal's higher valence by about 0.2 eV per metal atom, which bears on the energy above the hull.", "A label such as F1 counts that element's sites, in the structure's order.", "The formation energy is relative to fcc Sr (ferromagnetic in r²SCAN, unlike the real metal; the moments lower that metal by about 8 meV per Sr atom), fcc Ca, Co's fitted energy and F₂'s fitted energy.", "Our list of phases has no other structure of this formula, so none was compared.", "Its gap is called direct or indirect in the zone of the magnetic cell, which is twice as large as the crystal's primitive cell and folds its bands.", "In our tests on five chlorides and bromides, the gap in r²SCAN with a U was up to 1.5 eV too narrow. We have tested no fluoride, whose gap may be several eV too narrow.", "r²SCAN+U can choose the wrong magnetic order, or give one to a crystal that really has none."], "caution": "Some of these results are doubtful; see the notes after them.", "structure": {"cell": {"a": 3.9, "b": 7.576, "c": 5.41, "beta": 92.22}, "sites": [["Sr", "1a", 0, 0, 0], ["Ca", "2l", 0.5, 0.2643, 0.5], ["Co", "1b", 0, 0.5, 0], ["F", "2m", 0.4934, 0, 0.7338], ["F", "2n", 0.4688, 0.5, 0.2313], ["F", "4o", 0.0163, 0.2749, 0.7527]], "relaxed_in": "r²SCAN+U (U = 2.3 eV on Co)", "before_relaxation": {"source": "a calculated one from the Alexandria database", "space_group": "P2/m", "cell": {"a": 3.984, "b": 7.647, "c": 5.472, "beta": 93.19}, "sites": [["Sr", "1a", 0, 0, 0], ["Ca", "2l", 0.5, 0.2642, 0.5], ["Co", "1b", 0, 0.5, 0], ["F", "2m", 0.4926, 0, 0.7351], ["F", "2n", 0.4534, 0.5, 0.233], ["F", "4o", 0.0246, 0.275, 0.7529]]}}, "values": {"formation_energy_eV_per_atom": -3.731, "energy_above_hull_meV_per_atom": 53, "band_gap_eV": 4.76, "gap_is_direct": false, "least_direct_gap_eV": 4.78, "density_g_per_cm3": 3.94, "volume_Å3_per_atom": 13.31, "magnetic_order": "antiferromagnetic", "kind_of_order_is_decided_in_this_method": true, "net_moment_μB_per_formula_unit": 0.0, "dimensions_of_bonding": 3, "is_polar": false, "nearest_neighbours_Å": {"Co–F": 2.17, "Ca–F": 2.3, "Sr–F": 2.4}, "neighbours": {"Sr": "8 F (2 at 2.40, 2 at 2.45 and 4 at 2.48 Å) [SrF₈ cube]", "Ca": "8 F (2 at 2.30, 4 at 2.37 and 2 at 2.39 Å) [CaF₈ cube]", "Co": "8 F (4 at 2.17, 2 at 2.18 and 2 at 2.46 Å) [CoF₈ cube]", "F1": "2 Ca at 2.37 Å and 2 Sr at 2.40 and 2.45 Å", "F2": "2 Co at 2.18 and 2.46 Å and 2 Ca at 2.30 Å", "F3": "1 Co at 2.17 Å, 2 Ca at 2.37 and 2.39 Å and 1 Sr at 2.48 Å"}, "shortest_distances_of_other_pairs_Å": {"Ca–Ca": 3.57, "Ca–Co": 3.73, "Sr–Co": 3.79, "Sr–Ca": 3.84, "Sr–Sr": 3.9, "Co–Co": 3.9}, "lowest_mixture_of_other_formulas": [{"formula": "CaF2", "space_group": "Fm-3m", "share_of_atoms": 0.5, "formation_energy_eV_per_atom": -4.259, "structure_is_from": "the Materials Project"}, {"formula": "CoF2", "space_group": "P4_2/mnm", "share_of_atoms": 0.25, "formation_energy_eV_per_atom": -2.363, "structure_is_from": "the Materials Project"}, {"formula": "SrF2", "space_group": "Fm-3m", "share_of_atoms": 0.25, "formation_energy_eV_per_atom": -4.254, "structure_is_from": "the Materials Project"}], "energy_above_that_mixture_meV_per_atom": 53}, "notes_on_the_results": {"notes": ["Through its 8 F, Sr shares edges with 2 Sr, 8 Ca and 2 Co. Through its 8 F, Ca shares edges with 4 Sr, 4 Ca and 4 Co. Through its 8 F, Co shares edges with 2 Sr, 8 Ca and 2 Co.", "Occupations of the d shells' natural orbitals, out of 1 for each spin, with U = 2.3 eV on Co: Co, majority 1.00 × 5 and minority 1.00 × 2, 0.07 × 2, 0.04.", "The electrons with a U may settle in several states, and this is the lowest that a search found in this cell."]}, "run_times": {"relaxation_and_ground_state": ["The learned potential PET-OMat, first guess at the structure, which DFT may not use (12 atoms): 9 s on 4 vCPUs (Intel Xeon).", "r²SCAN+U single point, 13 runs: from 8 s (12 atoms, 60 k-points, light settings) to 24 s (24 atoms, 30 k-points, spin-polarised, light settings) on 4 vCPUs, summing to 3.9 min.", "r²SCAN+U single point, 8 runs (spin-polarised): from 8 s (24 atoms, 36 k-points, light settings) to 18 s (12 atoms, 240 k-points) on 16 vCPUs (AMD EPYC), summing to 92 s.", "r²SCAN+U search for the lowest filling of the orbitals, 2 runs (spin-polarised, light settings): 27 s (24 atoms, 12 k-points) and 33 s (12 atoms, 18 k-points) on 4 vCPUs (AMD EPYC).", "r²SCAN+U relaxation, 2 runs (spin-polarised): 13 s (12 atoms, 60 k-points, 5 steps) and 31 s (24 atoms, 120 k-points, 3 steps) on 16 vCPUs (AMD EPYC).", "r²SCAN+U single point with band energies, 2 runs (24 atoms, 120 k-points, spin-polarised): 28 s (bands at 36 k-points) and 48 s (bands at 86 k-points) on 16 vCPUs (AMD EPYC).", "Together these used 77 vCPU-minutes."]}}